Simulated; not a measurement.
{"formula": "CsK2CoO2", "space_group": "I4/mmm", "property": "orbital make-up of the electronic states", "method": {"name": "r²SCAN, with Löwdin's projections of the states", "program": "our DFT code", "known_error": "In our tests on 61 crystals, our DFT code and VASP agreed within 0.05 eV on a centre and 1 point on a share nine times in ten, but another choice of orbitals often changes a share by 10 to 60% of itself, and typically moves a centre by 0.1 eV, or by 0.3 for an early metal's d and 0.7 for a metal's p."}, "notes": ["Our DFT code projects the states on free atoms' orbitals, made orthogonal by Löwdin's method, and our own script averages over energy, so counts and shares are approximate.", "A shell's centre is the mean energy of the middle 80% of its filled states, over all its element's atoms, and its marks are the means around their 10% and 90% points. Its count includes its share of the bonds, so a formally empty shell has one too.", "What a shell has below the lowest energy that is counted, as in the 2s bands of N, O and F, is left out, so its count can be short.", "Energies are from the valence-band top, and states are counted down to −12 eV, or −17 for Cs 5p and K 3p. A shell may have gaps between its marks, so its centre is a mean and needn't be a level. Weight in a distant band can pull a mark far out, and the centre too.", "The shares of the highest filled and the lowest empty state are means over any states that are degenerate with them. Those within 0.3 eV can differ, since a flatter band nearby can outweigh that state.", "The empty d shell of Cs isn't projected on, so the other atoms' shares take in part of that weight.", "These states are calculated without spin–orbit coupling, which would split Cs 5p.", "The remaining notes are on the crystal's structure and ground state.", "r²SCAN can choose the wrong magnetic order, or give one to a crystal that really has none."], "caution": "Some of these results are doubtful; see the notes after them.", "structure": {"cell": {"a": 5.261, "c": 9.741}, "sites": [["Cs", "2a", 0, 0, 0], ["K", "4d", 0, 0.5, 0.25], ["Co", "2b", 0, 0, 0.5], ["O", "4e", 0, 0, 0.3212]], "relaxed_in": "r²SCAN", "starting_structure": "a calculated one from the Materials Project"}, "values": {"filled_shells": {"Cs 5p": {"electrons_per_atom": 5.9, "centre_eV": -10.51, "lower_mark_eV": -10.6, "upper_mark_eV": -10.4}, "K 3p": {"electrons_per_atom": 5.9, "centre_eV": -14.75, "lower_mark_eV": -15.0, "upper_mark_eV": -14.6}, "Co 3d": {"electrons_per_atom": 7.5, "centre_eV": -1.78, "lower_mark_eV": -4.9, "upper_mark_eV": -0.1}, "O 2p": {"electrons_per_atom": 5.2, "centre_eV": -3.53, "lower_mark_eV": -5.1, "upper_mark_eV": -2.0}}, "shares_within_0.3_eV_of_the_valence_band_top_percent": {"Co 3d": 94, "the rest": 6}, "shares_within_0.3_eV_of_the_conduction_band_bottom_percent": {"O 2p": 9, "Co 3d": 2, "the rest": 89}, "shares_of_the_highest_filled_state_percent": {"Co 3d": 98, "the rest": 2}, "shares_of_the_lowest_empty_state_percent": {"O 2p": 9, "Co 3d": 1, "the rest": 90}}, "ground_state": {"method": "r²SCAN", "program": "our DFT code", "energy_above_hull_meV_per_atom": 0, "magnetic_order": "antiferromagnetic"}, "notes_on_the_results": {"notes": ["The highest energy at which Cs 5p holds most of the states is −10.38 eV, and the next band begins 4.80 eV above that. The highest energy at which K 3p holds most of the states is −14.53 eV, and the next band begins 3.85 eV above that.", "The rest of the states lies in shells that aren't named, such as most elements' outer s, or in no orbital, as between the atoms. At the conduction-band bottom it is so large that the named shells are a poor description. Most metals' empty p shells aren't projected on, so their neighbours' counts and shares take in part of that weight.", "The remaining notes are on the crystal's structure and ground state.", "In rougher runs, whose k-points may differ, another magnetic order has nearly the lowest one's energy, and a gap in r²SCAN that is about 0.3 eV narrower.", "Without a U, the gap in r²SCAN of a compound with moments on an open d shell can be several times too narrow."]}, "run_times": {"this_property": ["Our DFT code, r²SCAN single point with density of states (12 atoms, 100 k-points, 800-point k-mesh for the density of states, spin-polarised): 52 s on 16 vCPUs (AMD EPYC)."]}}